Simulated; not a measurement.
{"formula": "HfZrNb2Si2", "space_group": "I4mm", "property": "relaxed structure and formation energy", "method": {"name": "r²SCAN", "program": "dft", "known_error": "On alloys and other crystals with few anions or none in our tests, it missed measured formation enthalpies by 0.05 eV per atom and volumes by 1.5% on average. Its competing phases and elements may have used any of our builds. Put on one zero, their energies agreed within 0.13 meV per atom in nine of ten, but about one magnetic run in fifty ended in another state."}, "notes": ["A learned potential took the relaxation's first steps, and DFT finished it. No distortion of lower symmetry was looked for, except any that an order of spins or orbitals brings, so the crystal may be unstable against one.", "The values with spin–orbit coupling rest on a further run, with no atom moved. All the others leave it out.", "The hull is built from a list of measured and predicted phases of these elements, in the same method. Most of those were relaxed by a learned potential and then loosely by DFT, which in a few left the potential's cell as it was.", "In our tests the cohesive energies of 22 transition metals missed by 0.4 eV per atom on average, and a compound carries its elements' errors in proportion.", "The states at the Fermi level are averaged over about 0.1 eV.", "A label such as Si1 counts that element's sites, in the structure's order.", "Our list of phases has no other structure of this formula, so none was compared."], "structure": {"cell": {"a": 3.82, "c": 14.725}, "sites": [["Hf", "2a", 0, 0, 0], ["Zr", "2a", 0, 0, 0.356], ["Nb", "4b", 0, 0.5, 0.1773], ["Si", "2a", 0, 0, 0.5436], ["Si", "2a", 0, 0, 0.8121]], "relaxed_in": "r²SCAN", "before_relaxation": {"source": "a calculated one from the Open Quantum Materials Database", "space_group": "I4mm", "cell": {"a": 3.833, "c": 14.739}, "sites": [["Hf", "2a", 0, 0, 0], ["Zr", "2a", 0, 0, 0.3562], ["Nb", "4b", 0, 0.5, 0.1773], ["Si", "2a", 0, 0, 0.5435], ["Si", "2a", 0, 0, 0.8125]]}}, "values": {"formation_energy_eV_per_atom": -0.771, "energy_above_hull_meV_per_atom": 19, "cohesive_energy_eV_per_atom": 6.48, "band_gap_eV": 0.0, "states_at_fermi_level_per_eV_per_atom": 0.45, "unenhanced_sommerfeld_coefficient_mJ_per_K2_per_mol_of_atoms": 1.06, "density_g_per_cm3": 7.91, "volume_Å3_per_atom": 17.9, "magnetic_order": "none", "formation_energy_with_spin_orbit_eV_per_atom": -0.771, "band_gap_with_spin_orbit_eV": 0.0, "states_at_fermi_level_with_spin_orbit_per_eV_per_atom": 0.46, "dimensions_of_bonding": 3, "is_polar": true, "nearest_neighbours_Å": {"Nb–Nb": 2.7, "Nb–Si": 2.74, "Zr–Si": 2.76, "Hf–Si": 2.77}, "neighbours": {"Hf": "5 Si (1 at 2.77 and 4 at 2.78 Å), 4 Nb at 3.23 Å and 4 Zr at 3.43 Å", "Zr": "5 Si (1 at 2.76 and 4 at 2.78 Å), 4 Nb at 3.25 Å and 4 Hf at 3.43 Å", "Nb": "4 Nb at 2.70 Å, 4 Si (2 at 2.74 and 2 at 2.75 Å), 2 Hf at 3.23 Å and 2 Zr at 3.25 Å [distorted cuboctahedron]", "Si1": "4 Nb at 2.74 Å, 1 Zr at 2.76 Å and 4 Hf at 2.78 Å", "Si2": "4 Nb at 2.75 Å, 1 Hf at 2.77 Å and 4 Zr at 2.78 Å"}, "shortest_distances_of_other_pairs_Å": {"Hf–Hf": 3.82, "Zr–Zr": 3.82, "Si–Si": 3.82}, "lowest_mixture_of_other_formulas": [{"formula": "HfNbSi", "space_group": "Pnma", "share_of_atoms": 0.5, "formation_energy_eV_per_atom": -0.77, "structure_is_from": "OQMD"}, {"formula": "ZrNbSi", "space_group": "Pnma", "share_of_atoms": 0.5, "formation_energy_eV_per_atom": -0.809, "structure_is_from": "OQMD"}], "energy_above_that_mixture_meV_per_atom": 19}, "notes_on_the_results": {"notes": ["The formation energy is relative to hcp Hf, ω-Zr (lower in r²SCAN than its usual form), bcc Nb and diamond Si.", "No lower state came from starting with parallel or opposed spins."]}, "run_times": {"relaxation_and_ground_state": ["The learned potential PET-MAD, first guess at the structure, which DFT may not use (6 atoms): 11 s on 4 vCPUs (AMD EPYC).", "r²SCAN single point, 11 runs: from 9 s (6 atoms, 400 k-points, light settings) to 32 s (12 atoms, 196 k-points, spin-polarised, light settings) on 4 vCPUs (AMD EPYC), summing to 3.0 min.", "r²SCAN single point, 2 runs (12 atoms, spin-polarised, light settings): 11 s (200 k-points) and 22 s (288 k-points) on 16 vCPUs (AMD EPYC).", "r²SCAN relaxation (6 atoms, 400 k-points, 6 steps): 15 s on 4 vCPUs (AMD EPYC).", "r²SCAN single point with band energies (6 atoms, 400 k-points, bands at 184 k-points): 23 s on 4 vCPUs (AMD EPYC).", "r²SCAN single point with density of states (6 atoms, 243 k-points, 1,944-point k-mesh for the density of states): 20 s on 4 vCPUs (AMD EPYC).", "r²SCAN+SOC single point with density of states (6 atoms, 243 k-points, 1,944-point k-mesh for the density of states): 16 s on 16 vCPUs (AMD EPYC).", "Together these used 30 vCPU-minutes."]}}